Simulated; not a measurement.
{"formula": "Na3Ca3GaSb4", "space_group": "P6_3mc", "property": "Mössbauer parameters", "of": {"nucleus": "121Sb"}, "method": {"name": "r²SCAN+rVV10", "program": "dft", "known_error": "In our tests its isomer shifts missed 16 measured ones by 0.5 mm/s on average, and its quadrupole couplings missed 83 measured ones of various elements, three of them Sb's, by 10% in the median."}, "notes": ["The parameters are for atoms at rest. Velocities are for the γ ray of 37.13 keV. The coupling is eQVzz, for the ground level's tabulated quadrupole moment Q of −543 mb (Stone, IAEA, INDC(NDS)-0833, 2021). A site's number counts its element's sites in the structure's order.", "The isomer shift is against InSb, from the density at the nucleus by a straight line that is fitted to the measured shifts of 16 sites. In our tests that line put InSb itself at +0.47 mm/s, and not at zero. How well it ranks similar crystals hasn't been tested.", "Spin–orbit coupling is left out, which can move the gradients at and beside Sb. In our tests it moved some heavy elements' by next to nothing, and Bi's in Bi₂Se₃ by over half.", "The remaining notes are on the crystal's structure and ground state.", "The ground state's two gaps alone don't show whether spin–orbit coupling has inverted the bands.", "With spin–orbit coupling a gap in r²SCAN+rVV10 is usually too narrow, unless the bands are inverted, so it needn't be nearer the real one than the gap without."], "caution": "The crystal's structure or ground state is in some doubt; see the notes after the results.", "values": {"sites": {"Sb1": {"isomer_shift_mm_per_s": 1.13, "quadrupole_coupling_mm_per_s": -5.33, "Vzz_1e21_V_per_m2": 12.2, "asymmetry": 0, "Vzz_axis": "along c (towards a neighbouring Ga)"}, "Sb2": {"isomer_shift_mm_per_s": 1.17, "quadrupole_coupling_mm_per_s": -8.17, "Vzz_1e21_V_per_m2": 18.6, "asymmetry": 0.24, "Vzz_axis": "towards a neighbouring Ga"}}, "mean_isomer_shift_mm_per_s": 1.16}, "structure": {"cell": {"a": 9.97, "c": 7.555}, "sites": [["Na", "6c", 0.1419, 0.8581, 0], ["Ca", "6c", 0.4814, 0.5186, 0.3174], ["Ga", "2b", "1/3", "2/3", 0.6958], ["Sb", "2b", "1/3", "2/3", 0.0555], ["Sb", "6c", 0.1878, 0.8122, 0.586]], "relaxed_in": "r²SCAN+rVV10", "starting_structure": "a guess, made by putting other elements into another crystal's structure, and relaxing or resizing it with learned potentials"}, "ground_state": {"method": "r²SCAN+rVV10", "program": "dft", "energy_above_hull_meV_per_atom": 0, "magnetic_order": "none"}, "notes_on_the_results": {"notes": ["By Löwdin's projections, Sb1's valence shell holds 1.58 s and 4.20 p electrons, of which the p orbital along the axis of Vzz holds 1.21 electrons, and the two across it 1.49 each on average; Sb2's valence shell holds 1.59 s and 4.26 p electrons, of which the p orbital along the axis of Vzz holds 1.21 electrons, and the two across it 1.52 each on average. These counts move charge from anions to cations, so they compare only between sites with like neighbours, and to about 0.03 electron. In our tests such counts followed large changes of a gradient, but not always those of about 10%. In a few test crystals an s electron was worth about −19 mm/s of shift, and a p electron +1.", "The remaining notes are on the crystal's structure and ground state.", "In r²SCAN+rVV10, a gap as narrow as this crystal's is often half the real one, or less."]}, "run_times": {"this_property": ["r²SCAN+rVV10 single point with electric field gradients (22 atoms, 80 k-points): 36 s on 16 vCPUs (Intel Xeon).", "r²SCAN+rVV10 single point (22 atoms, 80 k-points): 42 s on 16 vCPUs (Intel Xeon).", "Together these used 21 vCPU-minutes."]}}